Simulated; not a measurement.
{"formula": "MgMo0.5Cr0.5O4", "space_group": "C2/m", "property": "random alloy", "of": {"alloy": "MgMo1-xCrxO4", "x": 0.5}, "method": {"name": "r²SCAN on a special quasirandom cell of 120 atoms, at 0 K and without the entropy of mixing; the gap is HSE06's without spin–orbit coupling, self-consistent on one k-point, plus what a dense mesh adds in the end members, and with degenerate band edges averaged", "program": "The DFT code, and icet 4.0 for the arrangement", "known_error": "We have no test on chromates, and in our tests on 35 oxides of other early transition metals with wide gaps, HSE06 lay 1.0 eV above the measured edge of absorption on average."}, "notes": ["In our tests two codes' mixing energies differed by up to 1.3 meV per atom, which here would be 0.03 eV in the interaction parameter.", "The distances are means over each shared site's 4 nearest atoms.", "Mo is spread evenly over 2 kinds of site, though real atoms may prefer one."], "caution": "Some of these results are doubtful; see the notes after them.", "values": {"band_gap_eV": 3.95, "band_gap_with_spin_orbit_eV": 3.95, "gap_type": null, "bowing_at_this_x_eV": null, "end_members_gaps_in_this_structure_eV": {"MgMoO4": 5.2, "MgCrO4": 3.78}, "mixing_energy_meV_per_atom": 4.2, "interaction_parameter_eV_per_shared_site": 0.101, "formation_energy_eV_per_atom": -2.373, "density_g_per_cm3": 3.49, "volume_Å3_per_atom": 12.88, "volume_above_vegards_law_percent": 0.1, "mean_nearest_neighbour_distances_Å": {"Mo–O": 1.77, "Cr–O": 1.65}}, "structure": {"cell": {"a": 10.11, "b": 9.209, "c": 6.892, "beta": 105.61}, "sites": [["Mg", "4g", 0, 0.1797, 0], ["Mg", "4i", 0.2026, 0, 0.361], [{"Mo": 0.5, "Cr": 0.5}, "4h", 0, 0.2524, 0.5], [{"Mo": 0.5, "Cr": 0.5}, "4i", 0.2727, 0, 0.9075], ["O", "4i", 0.1419, 0, 0.0373], ["O", "4i", 0.2064, 0, 0.656], ["O", "8j", 0.0432, 0.1541, 0.3105], ["O", "8j", 0.1351, 0.3485, 0.0266], ["O", "8j", 0.1372, 0.3546, 0.6066]], "relaxed_in": "r²SCAN", "starting_structure": "one between the relaxed MgMoO4 and MgCrO4, both begun in the structure of MgMoO4, which is a measured one from the Crystallography Open Database"}, "ground_state": {"method": "r²SCAN", "program": "dft", "energy_above_hull_meV_per_atom": 11}, "notes_on_the_results": {"notes": ["The conduction bottom has only 25% of its weight at Γ, unlike an end member's, so the gap counts as neither direct nor indirect. It may be narrower in a larger cell.", "The bowing has no value, since a band edge is unlike the end members'. Taken as they stand, the gaps would give 2.23 eV.", "Among measured and predicted phases the hull is of MgCrO4 (Cmcm) and MgMoO4 (C2/m), and lies 7 meV per atom below the end members in this structure, from which the mixing energy is taken.", "The structure is the supercell's average, in MgMoO4's symmetry, and the atoms lie up to 0.28 Å from its sites. A learned potential took the relaxation's first steps, and DFT finished it.", "The formation energy is relative to hcp Mg, antiferromagnetic bcc Cr, bcc Mo and O₂ molecules."]}, "run_times": {"this_property": ["r²SCAN single point (24 atoms, 36 k-points, spin-polarised): 7 s on 16 vCPUs (Intel Xeon).", "r²SCAN single point (24 atoms, 120 k-points): 38 s on 4 vCPUs (Intel Xeon Platinum 8375C).", "r²SCAN relaxation (24 atoms, 36 k-points, 5 steps): 14 s on 4 vCPUs (Intel Xeon 6975P-C).", "r²SCAN single point with band energies, 4 runs (24 atoms, 36 k-points): from 4 s (bands at 20 k-points) to 16 s (bands at 76 k-points) on 16 vCPUs (AMD EPYC), summing to 34 s.", "The learned potential PET-OMat, first guess at the structure, which DFT may not use (24 atoms): 13 s on 4 vCPUs (AMD EPYC).", "r²SCAN single point, 3 runs (24 atoms): from 21 s (36 k-points, spin-polarised) to 23 s (40 k-points) on 4 vCPUs (Intel Xeon), summing to 67 s.", "r²SCAN single point, 2 runs (24 atoms): 13 s (45 k-points, spin-polarised) and 18 s (147 k-points) on 16 vCPUs (Intel Xeon).", "r²SCAN relaxation, 3 runs: from 10 s (24 atoms, 36 k-points, 5 steps) to 78 s (120 atoms, 2×2×2 k-mesh, 5 steps) on 16 vCPUs (Intel Xeon), summing to 99 s.", "r²SCAN single point with band energies, 3 runs: from 7 s (24 atoms, 36 k-points, bands at 20 k-points) to 48 s (120 atoms, 1 k-point, bands at 7 k-points) on 16 vCPUs (Intel Xeon), summing to 66 s.", "r²SCAN single point with band energies, 2 runs (24 atoms, 5 k-points, bands at 5 k-points): 11 to 12 s each on 4 vCPUs (Intel Xeon).", "The learned potential PET-MAD, relaxations of the shaken end members, with the choice of their supercell (120 atoms): 73 s on 4 vCPUs (Intel Xeon).", "HSE06 single point with band energies, 4 runs (24 atoms, bands at 5 k-points): from 24 s (5 k-points) to 61 s (18 k-points) on 16 vCPUs (Intel Xeon), summing to 2.6 min.", "icet and the learned potential PET-MAD, search for a special quasirandom structure, and its relaxation to start DFT from (120 atoms): 67 s on 4 vCPUs (Intel Xeon).", "r²SCAN+SOC single point with band energies, 2 runs (24 atoms, 5 k-points, bands at 5 k-points): 10 to 13 s each on 16 vCPUs (Intel Xeon).", "HSE06 single point with unfolded bands (120 atoms, 1 k-point, bands at 5 k-points): 81 min on 16 vCPUs (Intel Xeon).", "Together these used 24 vCPU-hours.", "Its runs, timed or not, include those on its pure end members."]}}